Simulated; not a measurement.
{"formula": "GaCrTe3", "space_group": "P2_1/m", "property": "one free layer's structure and bands, and the energy to peel it off the crystal", "method": {"name": "r²SCAN+rVV10, with HSE06 for the gap that is marked so", "program": "dft", "known_error": "Layers with moments or a Hubbard U are all but untested against measurement, and in our tests of r²SCAN+rVV10 on others its exfoliation energies lay within the wide scatter of measurements for three crystals and 35% under the one measurement for a fourth, the gaps of 11 monolayers were on average a fifth narrower than tunnelling spectra give on a substrate (which itself narrows them), and the ionisation energies of three dichalcogenides were within 0.15 eV of the usual values on a substrate, so that with the narrow gaps their affinities came out 0.4 to 0.6 eV too large, while wide-gap BN's ionisation energy was 1.5 eV too small. Those tests were all without HSE06."}, "notes": ["The gap is called direct or indirect in the zone of the layer's magnetic cell.", "The layer's other figures leave out spin–orbit coupling.", "The free layer keeps the order of spins that it has within the crystal, and no other was tried.", "The shortest contact between the crystal's layers is Te–Te.", "The layer was relaxed with about 14 Å of vacuum between its images, keeping its symmetry, and wasn't tested for distortions or unstable vibrations. Its cell is converged to about 0.3% by its stress, with any steps made between relaxations in fixed cells.", "The space group and the ground state are the bulk crystal's, as are the sizes of the errors in the later notes, though their warnings about the method hold for the layer too.", "The remaining notes are on the crystal's structure and ground state.", "The ground state's band edges weren't searched for again with spin–orbit coupling, so its gap with that may be too wide. The ground state's two gaps alone don't show whether spin–orbit coupling has inverted the bands.", "r²SCAN+rVV10 can choose the wrong magnetic order, or give one to a crystal that really has none."], "caution": "Some of these results are doubtful; see the notes after them.", "values": {"exfoliation_energy_meV_per_Å2": 15.9, "exfoliation_energy_meV_per_atom": 44, "exfoliation_energy_from_a_better_stacking_meV_per_Å2": 17.2, "layer_band_gap_eV": 0.23, "layer_gap_is_direct": true, "layer_valence_top_at": "Γ", "layer_conduction_bottom_at": "Γ", "layer_band_gap_hse06_eV": 0.54, "layer_band_gap_with_spin_orbit_eV": 0.23, "layer_ionisation_energy_eV": 4.96, "layer_electron_affinity_eV": 4.73, "layer_magnetic_order": "antiferromagnetic", "layer_thickness_between_outermost_nuclei_Å": 7.83, "layer_strain_when_freed_percent": {"least": -0.2, "greatest": 0.0}, "layer_spacing_in_the_crystal_Å": 10.78, "shortest_contact_between_layers_Å": 4.02}, "structure": {"free_layer": {"layer_group_in_its_standard_setting": "p2_1/m11", "cell": {"a": 4.032, "b": 13.615, "gamma": 90.0}, "columns": ["element", "x", "y", "height_Å", "moment_within_its_sphere_μB"], "atoms": [["Ga", 0.25, 0.0273, -2.758, 0.0], ["Ga", 0.25, 0.5273, -2.758, 0.0], ["Ga", 0.75, 0.4727, 2.758, 0.0], ["Ga", 0.75, 0.9727, 2.758, 0.0], ["Cr", 0.75, 0.2477, -1.79, 3.17], ["Cr", 0.75, 0.7477, -1.79, -3.17], ["Cr", 0.25, 0.2523, 1.79, 3.17], ["Cr", 0.25, 0.7523, 1.79, -3.17], ["Te", 0.75, 0.1168, -3.913, -0.07], ["Te", 0.75, 0.6168, -3.913, 0.07], ["Te", 0.25, 0.3419, -3.135, -0.08], ["Te", 0.25, 0.8419, -3.135, 0.08], ["Te", 0.25, 0.1406, -0.549, -0.12], ["Te", 0.25, 0.6406, -0.549, 0.12], ["Te", 0.75, 0.3594, 0.549, -0.12], ["Te", 0.75, 0.8594, 0.549, 0.12], ["Te", 0.75, 0.1581, 3.135, -0.08], ["Te", 0.75, 0.6581, 3.135, 0.08], ["Te", 0.25, 0.3832, 3.913, -0.07], ["Te", 0.25, 0.8832, 3.913, 0.07]], "relaxed_in": "r²SCAN+rVV10"}, "bulk_crystal": {"cell": {"a": 6.818, "b": 4.031, "c": 10.867, "beta": 97.38}, "sites": [["Ga", "2e", -0.001, 0.25, 0.2451], ["Cr", "2e", 0.5395, 0.25, 0.6655], ["Te", "2e", 0.2697, 0.25, 0.4495], ["Te", "2e", 0.6209, 0.25, 0.2081], ["Te", "2e", 0.8413, 0.25, 0.8612]], "relaxed_in": "r²SCAN+rVV10", "starting_structure": "a calculated one from the Alexandria database"}}, "ground_state": {"method": "r²SCAN+rVV10", "program": "dft", "energy_above_hull_meV_per_atom": 57, "magnetic_order": "antiferromagnetic"}, "notes_on_the_results": {"notes": ["By an estimate from runs of rigid layers, the crystal would gain 1.2 meV/Å² by sliding its layers to another stacking.", "Where the edges lie is less sure than the gap, since other valleys may come close.", "In HSE06, by the DFT code, at the same positions and without spin–orbit coupling, the layer's gap is 0.54 eV. The crystal's gap in HSE06 is 0.50 eV.", "In the DFT code's r²SCAN+rVV10, the layer's gap is 0.23 eV with spin–orbit coupling and 0.23 eV without. The gaps alone don't show whether it has inverted the bands. The edges weren't searched for, so the gap with it may be narrower. The run with the coupling was started with the spins along the layer's normal.", "The cell given is the layer's magnetic one, with 2 times the area of its chemical cell.", "The remaining notes are on the crystal's structure and ground state.", "The crystal lies 57 meV per atom above another structure of this formula, one built by analogy with a form of GaCrSe₃, in space group Pnma.", "Calculated moments can open a gap as narrow as this crystal's in one that is really a metal, as r²SCAN's do in TaSe₂, though a real gap may also be wider."]}, "run_times": {"this_property": ["r²SCAN+rVV10 single point, 10 runs (20 atoms, spin-polarised): from 25 s to 81 s (both of those: 96 k-points) on 16 vCPUs, summing to 8.2 min.", "r²SCAN+rVV10 relaxation in a fixed cell, 4 runs (20 atoms, 24 k-points, spin-polarised, cell with vacuum, 4 steps): 24 to 51 s each on 16 vCPUs, summing to 2.4 min.", "r²SCAN+rVV10 single point with band energies, 13 runs (20 atoms, spin-polarised, cell with vacuum): from 21 s (24 k-points, bands at 6 k-points) to 3.0 min (24 k-points, bands at 48 k-points) on 16 vCPUs, summing to 13 min.", "HSE06 single point with band energies, 7 runs (20 atoms, spin-polarised): from 51 s (18 k-points, bands at 4 k-points) to 3.3 min (6 k-points, bands at 7 k-points, cell with vacuum) on 32 vCPUs, summing to 8.7 min.", "PBEsol+U single point, 12 runs (20 atoms, spin-polarised): from 13 s (6 k-points) to 38 s (4 k-points, cell with vacuum) on 4 vCPUs, summing to 4.4 min.", "PBEsol+U search for the lowest filling of the orbitals, 2 runs (20 atoms, spin-polarised, light settings): 26 s (4 k-points, cell with vacuum) and 2.4 min (6 k-points) on 4 vCPUs.", "r²SCAN+rVV10+SOC single point with band energies (20 atoms, 10 k-points, bands at 11 k-points, cell with vacuum): 57 s on 16 vCPUs (AMD EPYC).", "Together these used 12 vCPU-hours."]}}